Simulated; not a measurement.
{"formula": "Ba8As5F", "space_group": "I-4", "property": "dielectric response", "method": {"name": "r²SCAN perturbation theory for the field, and r²SCAN+rVV10 finite displacements for the vibrations, at 0 K", "program": "dft", "known_error": "In our tests against measurements, in r²SCAN, electronic permittivities of main-group and closed-shell compounds were typically 4% too high (65 crystals)."}, "notes": ["In our tests on crystals that have gaps under 1.5 eV and no Pb or Bi, the electronic permittivity was up to 40% off.", "The indices and the reflectance, at normal incidence, hold well below the gap and above the vibrations, and the polarisability is by Clausius and Mossotti's relation. A single permittivity is a mean over directions, and the single index and the reflectance follow from the mean electronic permittivity. The principal indices are listed lowest first, and the birefringence is their spread.", "Tensors have x along a and y in the plane of a and b, and a Born tensor is that of the atom at its site's listed position, with a row for each direction of the field. An element's sites are numbered in the structure's order.", "The listed frequencies are harmonic, at Γ and transverse, with each degenerate set given once, and a negative one is imaginary. Stability away from Γ wasn't calculated.", "The remaining notes are on the crystal's structure and ground state.", "The gap in r²SCAN+rVV10 is typically 20 to 30% too narrow, by our tests."], "caution": "Some of these results are doubtful; see the notes after them.", "values": {"static_permittivity": null, "electronic_permittivity": 8.03, "ionic_permittivity": null, "refractive_index": 2.83, "principal_refractive_indices": [2.787, 2.787, 2.922], "birefringence": 0.135, "reflectance_below_the_gap": 0.229, "electronic_polarisability_Å3_per_formula_unit": 79.4, "static_permittivity_tensor": null, "electronic_permittivity_tensor": [[7.77, 0, 0], [0, 7.77, 0], [0, 0, 8.54]], "born_charges_e": [{"site": "Ba1", "mean": 2.6, "tensor": [[2.85, 0.01, -0.16], [0.02, 1.94, 0.32], [-0.14, 0.37, 2.99]]}, {"site": "Ba2", "mean": 2.32, "tensor": [[2.41, 0.29, 0.25], [0.37, 2.43, -0.34], [0.18, -0.35, 2.13]]}, {"site": "As1", "mean": -3.72, "tensor": [[-3.59, -0.13, 0], [0.13, -3.59, 0], [0, 0, -3.98]]}, {"site": "As2", "mean": -3.49, "tensor": [[-3.27, -0.15, 0.19], [-0.24, -3.57, -0.13], [0.1, -0.09, -3.63]]}, {"site": "F", "mean": -2.0, "tensor": [[-2.01, 0.11, 0], [-0.11, -2.01, 0], [0, 0, -1.97]]}], "infrared_active_frequencies_cm-1": [-76, -49, 43, 45, 55, 64, 74, 78, 89, 97, 99, 105, 109, 116, 121, 132, 133, 142, 149, 150], "permittivity_that_each_adds": null, "other_optical_frequencies_cm-1": [46, 64, 80, 82, 98, 99, 116, 136, 146], "highest_polar_longitudinal_frequency_cm-1": 181}, "structure": {"cell": {"a": 9.773, "c": 9.941}, "sites": [["Ba", "8g", 0.0672, 0.1889, 0.3039], ["Ba", "8g", 0.0714, 0.3142, 0.9306], ["As", "2a", 0, 0, 0], ["As", "8g", 0.1263, 0.2475, 0.621], ["F", "2c", 0, 0.5, 0.25]], "relaxed_in": "r²SCAN+rVV10", "starting_structure": "a calculated one from the Alexandria database"}, "ground_state": {"method": "r²SCAN+rVV10", "program": "dft", "energy_above_hull_meV_per_atom": 36, "magnetic_order": "none"}, "notes_on_the_results": {"notes": ["The least direct gap is only 1.16 eV in r²SCAN+rVV10, whose gaps are usually too narrow, so the electronic permittivity and the figures that grow with it may be too large. In our tests r²SCAN's ε∞ was 7% above measurement in GaAs, but 29% in Cu₂O, whose band edge has d states.", "The static permittivity is too unsure to count as a result. A vibration at Γ is imaginary, at 76i cm⁻¹, so in r²SCAN+rVV10 the crystal would distort, unless zero-point motion or heat holds it. The ions' response holds only at a minimum. From the electrons and the real vibrations alone, the static permittivity would be 17.5 in the plane of a and b and 21.7 along c, with a mean of 18.9. That leaves out a polar vibration that came out imaginary or at zero, so a real crystal's value may be far higher for a field along that vibration's dipole.", "The lowest optical vibration's kinetic energy is 62% F and 35% Ba, and the highest one's 78% As and 15% Ba.", "By site, the lowest vibration's kinetic energy is 62% F and 33% Ba1."]}, "run_times": {"this_property": ["r²SCAN+rVV10 finite-difference Γ-point phonons with their ground state (14 atoms, 4×4×4 k-mesh): 5.5 min on 16 vCPUs (Intel Xeon).", "r²SCAN DFPT permittivity and Born charges with their ground state (14 atoms, 4×4×4 k-mesh, further k-points of its own for the field's response): 68 s on 16 vCPUs (Intel Xeon).", "Together these used 1.8 vCPU-hours."]}}